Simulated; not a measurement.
{"formula": "HfNi2P2", "space_group": "P-3m1", "property": "phonon-limited electrical resistivity", "method": {"name": "An attempt at harmonic phonons and their coupling to the electrons by linear response in r²SCAN, without spin–orbit coupling, and then at the Boltzmann equation, whose result our own script scales to the converged plasma energy", "program": "dft", "known_error": "In our tests it gave 0.35 to 1.6 times the measured resistivities of 37 compounds, and typically 0.85 times."}, "notes": ["The DFT code relaxed the crystal again in r²SCAN, where its volume is the same. Linear response gave its harmonic phonons and their coupling to the electrons, on a mesh that stands for a supercell 11 Å wide. The electrons' smearing of 0.4 eV, with which the phonons were calculated, can hide a weak charge-density wave. For the sums over the Fermi surface, the phonons and their coupling were interpolated onto a much denser mesh.", "Spin fluctuations are left out, and if they are strong here they would add to the resistivity."], "caution": "Some of these results are doubtful; see the notes after them.", "values": {"resistivity_300K_microohm_cm": null}, "structure": {"cell": {"a": 3.69, "c": 5.977}, "sites": [["Hf", "1a", 0, 0, 0], ["Ni", "2d", "1/3", "2/3", 0.3616], ["P", "2d", "1/3", "2/3", 0.7371]], "relaxed_in": "r²SCAN", "starting_structure": "a calculated one from the Alexandria database"}, "ground_state": {"method": "r²SCAN", "program": "dft", "energy_above_hull_meV_per_atom": 10, "magnetic_order": "antiferromagnetic", "kind_of_order_is_decided_in_this_method": false}, "notes_on_the_results": {"notes": ["No value is given. The ground state has moments, which a run in PBEsol didn't keep, and this calculation is of the crystal without them.", "The run's numbers follow all the same. They may be far off.", "By the Boltzmann equation, phonons give a perfect crystal 21.9 μΩ cm at 300 K, as the inverse of its mean conductivity. It is 22.3 in the plane of a and b, and 21.1 along c.", "Carriers, in r²SCAN: a plasma energy of 5.38 eV, 0.85 states per eV per atom at the Fermi level, and a root mean square speed of 0.43 × 10⁶ m/s. The plasma energy is a root mean square over directions. It is 5.26 in the plane of a and b, and 5.60 along c. The density of states is averaged over much less than 0.1 eV, and a mean over that range differs from it.", "Scattering: λ = 0.56, and λ_tr = 0.59 with each collision counted by how much it turns the current. Half of λ_tr comes from phonons under 18.4 meV. The lifetime, by Drude's formula, is 7.72 fs.", "In μΩ cm, the resistivity is 1207 λ_tr over the square of the plasma energy in eV, times 0.92 for how fully 300 K excites the phonons, and times 0.96 for the rest: the current favours the states that scatter least, and the bands change within kT of the Fermi level. With only the temperature and the phonons' excitation changed, as in Ziman's formula, it rises by 0.382% per K at 300 K, and falls to 2.99 μΩ cm at 77 K, where that formula errs high. Half of the resistivity at 77 K comes from phonons under 16.6 meV.", "The mean free path, weighted by the current, is 4.38 nm. A square wire 8 nm wide along c, the best of three directions at right angles, would have 30.5 μΩ cm, if its walls scatter every electron diffusely. Wires in other directions may differ: in our two tests on cubic metals, they gave up to 7% more in NiAl, and about twice as much in ReO₃.", "By Drude's formula, the resistivity is scaled from the plasma energy on the Fermi surface's mesh to the converged one. The mean free path isn't scaled, and its change with the mesh isn't given. With an eighth of the points on the mesh for the Fermi surface, the resistivity comes out within 1%, and the wire's differs by under 1%. The full mesh's density of states is within 3% of the converged one. The phonons' own mesh wasn't refined. At q = (0.5, 0, 0) and q = (0.5, 0, 0.5) in the reciprocal axes of the cell that is given, where a distortion would double the primitive cell, the phonons are merely interpolated, so an instability there could be missed.", "The remaining notes are on the crystal's structure and ground state.", "The magnetic order is undecided, since the lowest states are too close to rank with confidence. Only some starts reach its moments, and DFT often gives such a metal moments that the real one lacks, so this one's may not be real."]}, "run_times": {"this_property": ["r²SCAN single point, 2 runs (5 atoms): 3 s (144 k-points) and 7 s (1,521 k-points) on 4 vCPUs (AMD EPYC).", "r²SCAN relaxation (5 atoms, 700 k-points, 6 steps): 8 s on 4 vCPUs (AMD EPYC).", "r²SCAN DFPT electron–phonon coupling with its ground state, Boltzmann resistivity and Eliashberg equations (5 atoms, 486 k-points, 18-point q-mesh, 9,216-point fine k- and q-mesh): 5.1 min on 60 vCPUs (Intel Xeon).", "Together these used 5.2 vCPU-hours."]}}